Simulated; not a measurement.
{"formula": "Au5Zn4", "space_group": "P6_3/mcm", "property": "plasma frequency and Fermi velocity", "method": {"name": "r²SCAN", "program": "The DFT code and BoltzTraP2 26.3.1", "known_error": "In our tests on 28 metals, its plasma frequencies missed the measured ones by 13% in the median and were mostly too high, most of all in the magnets Fe and FeSn, at 1.7 and 2.6 times the measured."}, "notes": ["BoltzTraP2 interpolated the bands from 2736 irreducible k-points. The sums over the Fermi surface are at 300 K, without spin–orbit coupling. The plasma frequency is Drude's, unscreened. All electrons are taken to have one mean free path λ, which isn't calculated. Correlations that make electrons heavier are left out."], "structure": {"cell": {"a": 7.772, "c": 5.519}, "sites": [["Au", "4d", "1/3", "2/3", 0], ["Au", "6g", 0.2963, 0, 0.25], ["Zn", "2b", 0, 0, 0], ["Zn", "6g", 0.6344, 0, 0.25]], "relaxed_in": "r²SCAN", "starting_structure": "a calculated one from the Alexandria database"}, "values": {"plasma_frequency_eV": 6.27, "rms_fermi_velocity_1e5_m_per_s": 10.4, "resistivity_times_mean_free_path_1e-16_ohm_m2": 13.9, "lowest_plasma_frequency_eV": 6.25, "highest_plasma_frequency_eV": 6.29, "resistivity_times_mean_free_path_along_best_axis_1e-16_ohm_m2": 13.1, "resistivity_times_mean_free_path_along_worst_axis_1e-16_ohm_m2": 14.4}, "ground_state": {"method": "r²SCAN", "program": "dft", "energy_above_hull_meV_per_atom": 25, "magnetic_order": "none"}, "notes_on_the_results": {"notes": ["The plasma frequency is 6.25 eV in the ab plane and 6.29 along c, with a root mean square of 6.27. On their own k-mesh, these sums have 0.22 states per eV and atom at the Fermi level.", "The resistivity times λ is 14.4 × 10⁻¹⁶ Ω m² in the ab plane and 13.1 along c, with a harmonic mean of 13.9."]}, "run_times": {"this_property": ["r²SCAN single point with band energies, 15 runs (18 atoms, 175 k-points): from 17 s (bands at 171 k-points) to 2.5 min (bands at 684 k-points) on 16 vCPUs, summing to 15 min.", "BoltzTraP2, band interpolation and Boltzmann transport, 6 runs (18 atoms): from 11 s (7 bands, 35 irreducible k-points) to 81 s (8 bands, 2,736 irreducible k-points) on 4 vCPUs (AMD EPYC), summing to 2.5 min.", "Together these used 4.3 vCPU-hours."]}}